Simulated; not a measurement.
{"fragment": "SiHCl3", "formula": "SiHCl3", "covered_by": "F*, 18 in the cell, or 11.7 a nm²", "face": "NbSi₂(10-12)", "about": "Part of a network of reactions for the thermal atomic layer deposition of NbSi2 on itself. The slab was cut from the crystal at rev-vdW-DF2's lattice (a = 4.810, c = 6.607 Å), and is 7.6 Å thick, with its lowest 52% of atoms held and Si outermost. In rev-vdW-DF2 it had the lowest surface energy, by only 1 to 3%, of 24 endings of 6 low-index faces that aren't polar, each in its smallest cell, at chemical potentials midway between those of the film's equilibria with its two neighbouring solids. In rev-vdW-DF2's tests of this slab with Cl, CO and an adatom, a finer k-mesh than the energies' moved an energy of adsorption by up to 0.006 eV (0.5%), a wider cell (where the site was the same) by 0.01 eV (1.0%), and more held layers by 0.03 eV (2.5%), where the percentages are of those energies' mean size.", "method": "Plane-wave PAW DFT in our DFT code. rev-vdW-DF2 made the structures and vibrations, from starts that learned potentials proposed, and r²SCAN+rVV10, optB88-vdW and RPBE are single points on those structures. optB88-vdW is close kin to rev-vdW-DF2, so their agreement shows little. RPBE has no dispersion, so it binds large fragments too weakly, to the slab and to each other. A star marks what is adsorbed. Energies are electronic, with no zero-point energy unless they say so. PET-MAD ran with D3 dispersion. The slab is Nb27Si60, with its lowest 45 atoms held, in a cell of 1.53 nm² by 27.5 Å, with a dipole correction. Its k-mesh is 2×2 shifted for structures and 3×3 shifted for energies, which are extrapolated from a Gaussian smearing of 0.2 eV. Each energy had a search for lower electronic states. rev-vdW-DF2's also tested for a magnet, and the other methods have spin only where it found one. In a bond or a structure the slab's atoms are marked (s) and the layer's (l), and z is from the slab's highest atom under the layer alone. Atoms count as bonded within 1.22 times the sum of their covalent radii plus 0.1 Å, and hollows of different stacking aren't told apart. Wavenumbers are with the slab held still, so by the reduced mass the stretch of a bond to one of its atoms is too low, by up to about half where that atom is much the lighter. The layer is held still too, so the stretch of a heavy atom's bond to one of its light atoms can be several times too low. The layer's copies are spectators, and whatever the equation names is added to them. Every structure has that same count, which stay whole on the slab but are arranged anew, and its energy is taken against the layer alone, as its own search arranged it, which needn't be the lowest way. What is added can squeeze the spectators into the rest of a small cell, which can cost more than on a wide face at this coverage. Only a metal atom that is added, bare or in a complex, may bond to spectators, and not if one of its ligands is their like. Any other bond to one counts as another species, and so as another step. Whether such a layer would form, or last at a process's temperature, isn't tested here.", "the_layer_alone_in_rev-vdW-DF2": {"copies_by_their_bonds": {"F to 1 Nb and 1 Si": 11, "F to 1 Si": 6, "F to 2 Nb and 1 Si": 1}, "it_rebuilds_the_face": "It moves atoms of the slab by up to about 1.4 Å."}, "known_errors": ["Against 9 binding energies of H, O and small molecules on Ru, Rh and Ir, derived from measurements, the mean absolute error was 0.33 eV (29% of the mean size) in rev-vdW-DF2, 0.49 (43%) in r²SCAN+rVV10, 0.33 (29%) in optB88-vdW and 0.29 (25%) in RPBE. In rev-vdW-DF2, all of them were too strong. RPBE's error is mostly that of NH₃ and two alkanes, which it binds too weakly or not at all. In rev-vdW-DF2, 7 differences between them of over 0.2 eV (0.61 on average) were 25% off, and 100% had the right sign. So rev-vdW-DF2 missed our pass mark (0.2 eV and 25%, with differences under 50% off and 85% right in sign). Trends between faces are barely tested. No measured case had a halogen, a precursor or a large ligand, or was on Mo or a compound.", "That check is of clean faces. Among spectators only two values were checked, water's binding among O on Ru and CO's barrier to burning among O on Rh (with 0.44 of a layer, against the measured 0.5), and the mean absolute error was 0.18 eV (20% of the mean size) in rev-vdW-DF2, 0.33 (37%) in r²SCAN+rVV10, 0.18 (21%) in optB88-vdW and 0.27 (30%) in RPBE. These are too few for a pass.", "A lower arrangement may exist. A fragment that is no step's reactant has seldom had such a start.", "Of 161 random states and tops on covered faces, a search twice as long from another seed found one lower by over 0.1 eV for 29 (18%), by 1.12 eV at most, and only a higher one for 25. It found one for 1 of the 2 that had none.", "In 14 random cases with no spin in the narrower cells, VASP's r²SCAN+rVV10 gave the saddles' heights over their two ends within 0.008 eV of this program's on average (1.0% of their mean size), and 0.04 eV at worst."], "search": "The learned potential PET-MAD relaxed 112 starts, and then 96 changes to the lowest. The starts brought the free molecule down onto the layer or into a hole in it, or took its poses from the clean face, so a lower form may lie behind a barrier. Some were set aside, as one of the slab's atoms left its site (5 starts). Another learned potential relaxed the lowest again. DFT relaxed 3 of the proposed structures.", "reaction": "SiHCl3(g) → SiHCl3*", "its_energy_eV": {"covered": {"rev-vdW-DF2": -0.36, "r²SCAN+rVV10": -0.4, "optB88-vdW": -0.51, "RPBE": 0.22, "range": "0.73 eV, 196% of their mean size (0.15 eV without RPBE)", "signs": "differ, but only by RPBE's"}, "clean": {"rev-vdW-DF2": -0.4, "r²SCAN+rVV10": -0.4, "optB88-vdW": -0.5, "RPBE": 0.21}}, "rise_from_the_clean_face_eV": {"rev-vdW-DF2": 0.04, "r²SCAN+rVV10": 0.0, "optB88-vdW": 0.0, "RPBE": 0.01, "range": "0.04 eV, of values near zero (0.04 eV without RPBE)", "signs": "too near zero to tell"}, "in_rev-vdW-DF2": {"bonded": "it lies clear of the slab", "bonded_on_the_clean_face": "no bond to the slab", "bonds_to_the_slab_Å": "none, and the nearest contact is 3.18 Å", "own_bonds_Å": {"Cl1–Si2": 2.04, "Si2–H3": 1.48, "Si2–Cl4": 2.04, "Si2–Cl5": 2.06}, "bader_charge_e": 0.03, "bader_charges_e": {"Cl1": -0.72, "Si2": 2.81, "H3": -0.62, "Cl4": -0.72, "Cl5": -0.72}, "work_function_eV": {"the_layer_alone": 5.83, "with_it": 5.86}, "wavenumbers_cm-1": "14 21 29 35 45 57 165 168 240 466 561 583 771 798 2217", "to_the_nearest_spectators_Å": ["Si2–F(l) 3.34", "Cl5–F(l) 3.38", "Cl5–F(l) 3.42"], "structure_Å": "Cl1 0.00 0.00 4.58; Si2 -0.43 1.35 3.12; H3 0.24 0.96 1.86; Cl4 0.21 3.21 3.66; Cl5 -2.46 1.38 2.80; F(l) -1.13 3.32 0.52; F(l) -4.37 -0.20 0.50; F(l) -1.56 -0.74 0.27"}, "doubts": ["Some of these results are doubtful; see the notes after them."], "notes_on_the_results": {"doubts": ["SiHCl3*, with the layer, moves an atom of the slab by about 1.59 Å, so it doesn't simply lie on the face as that was cut.", "In rev-vdW-DF2 3 of 5 starts of SiHCl3* on the clean face didn't stay as they were. The lowest of those became SiCl3* + H*, 0.62 eV below the given state, which may be short-lived."]}, "run_times": ["a search for a fragment's layers with the learned potential PET-MAD (123 atoms): 4,929 s on 16 vCPUs (AMD EPYC).", "anneals by molecular dynamics, and relaxations with a learned potential, and not DFT (105 atoms): 82 s on one shared H100.", "relaxations with a learned potential, and not DFT, 2 runs (105 to 110 atoms): 1 to 2 s each on one shared H100.", "rev-vdW-DF2 relaxation of a slab in our DFT code, 8 runs (105 to 110 atoms): 67 to 352 s each on 16 vCPUs (AMD EPYC, Intel Xeon).", "rev-vdW-DF2 single point on a slab in our DFT code, with a search for lower electronic states, 6 runs (105 to 110 atoms): 25 to 521 s each on 16 vCPUs (AMD EPYC, Intel Xeon).", "a search for a fragment's poses with the learned potential PET-MAD (92 atoms): 611 s on 16 vCPUs (AMD EPYC).", "a search for a fragment's poses among spectators with the learned potential PET-MAD (110 atoms): 1,292 s on 16 vCPUs (AMD EPYC).", "r²SCAN+rVV10 single point on a slab in our DFT code, with a search for lower electronic states, 3 runs (105 to 110 atoms): 161 to 253 s each on 16 vCPUs (AMD EPYC, Intel Xeon).", "optB88-vdW single point on a slab in our DFT code, with a search for lower electronic states, 3 runs (105 to 110 atoms): 57 to 132 s each on 16 vCPUs (AMD EPYC, Intel Xeon).", "RPBE single point on a slab in our DFT code, with a search for lower electronic states, 3 runs (105 to 110 atoms): 43 to 99 s each on 16 vCPUs (AMD EPYC, Intel Xeon).", "rev-vdW-DF2 force constants of an adsorbate by finite differences in our DFT code (110 atoms): 627 s on 16 vCPUs (AMD EPYC)."]}